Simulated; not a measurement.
{"formula": "SiC", "space_group": "R3m", "property": "point defect", "of": {"defect": "Si on C's site", "site": ["C", "3a", 0, 0, 0.05]}, "method": {"name": "r²SCAN supercell at one k-point, searched from several starting structures in PBEsol, corrected for its size, and set against HSE06's band edges", "program": "VASP 6.6.1, with our DFT code for the band edges and the permittivity, and pydefect 0.10.1 for the correction", "known_error": "This sort of defect wasn't checked systematically, but donors' levels deeper than 0.1 eV were 0.4 eV from measured ones on average, and anion vacancies' 0.6 eV; formation energies were 0.5 eV off for Schottky and Frenkel pairs, nearly all in halides, and a like calculation of neutral oxygen vacancies was 0.8 eV off."}, "notes": ["An electron that might trap itself beside it wasn't sought. Only the nearest neighbours are listed, so longer bonds may be left out. HSE06 often makes so wide a gap too narrow, by a few tenths of an eV or, in the widest, by over 2 eV, so levels may lie further from one edge or both than is given, and one just inside the true gap may be missed. The edges' error also passes into the formation energies of charged states, and of those with a shallow or localised carrier.", "The remaining notes are on the crystal's structure and ground state.", "The gap in r²SCAN is typically 20 to 30% too narrow, by our tests."], "caution": "Some of these results are doubtful; see the notes after them.", "structure": {"cell": {"a": 3.078, "c": 37.775}, "sites": [["Si", "3a", 0, 0, 0], ["Si", "3a", 0, 0, 0.1334], ["Si", "3a", 0, 0, 0.2668], ["Si", "3a", 0, 0, 0.5334], ["Si", "3a", 0, 0, 0.7334], ["C", "3a", 0, 0, 0.05], ["C", "3a", 0, 0, 0.1833], ["C", "3a", 0, 0, 0.3167], ["C", "3a", 0, 0, 0.5835], ["C", "3a", 0, 0, 0.7835]], "relaxed_in": "r²SCAN", "starting_structure": "a calculated one from the Materials Project"}, "values": {"host_band_gap_eV": 2.85, "stable_charges": [1, 0], "transition_levels": [{"charges": "+1/0", "above_valence_band_eV": 0.59, "below_conduction_band_eV": 2.27}], "formation_energy_with_fermi_level_at_valence_band_top_eV": {"+1": 3.18, "0": 3.76}, "formation_energy_with_fermi_level_in_mid_gap_eV": 3.76, "growth_for_these_energies": {"favours_the_defect": "most", "chemical_potentials_from_elements_at_0_K_eV": {"Si": 0.0, "C": -0.6}, "in_equilibrium_with": ["elemental Si"]}, "opposite_growth": {"chemical_potentials_from_elements_at_0_K_eV": {"Si": -0.6, "C": 0.0}, "in_equilibrium_with": ["elemental C"], "adds_to_formation_energy_eV": 1.2}, "unpaired_electrons": {"+1": 1, "0": 0}, "capture_of_a_carrier": {"charge_before": 1, "captures": "electron", "zero_phonon_line_eV": 2.27, "relaxation_energy_eV": 0.25, "mean_phonon_energy_meV": 90, "huang_rhys_factor": 2.8, "classical_barrier_to_nonradiative_capture_eV": 3.98, "emission_peak_if_radiative_eV": 2.01, "emission_width_at_300_K_eV": 0.37}}, "ground_state": {"method": "r²SCAN", "program": "our DFT code", "energy_above_hull_meV_per_atom": 0, "magnetic_order": "none"}, "notes_on_the_results": {"notes": ["Charges from +4 to −2 were calculated, in a supercell of 120 atoms whose images lie 10.7 Å apart. There, at one mean-value k-point, away from Γ, VASP relaxed 21 defect structures with PBEsol, and then, with r²SCAN, the best at each charge that the defect held. A relaxation stops, often at its first step in the second functional, once it is predicted to gain under 4 meV more in the first or 8 meV in the second, and that gain is counted. One that runs out of steps may have up to 50 meV left. The size correction (after Kumagai and Oba) uses a static permittivity of 9.8 to 10.3 by axis. Of three sites it is on the one that is lowest at a charge of 0, by 0.02 and 0.02 eV in PBEsol. Its other charges were started only there, and on another site its levels may differ. Of the five sites that C has, only three were calculated.", "Aligned by the mean electrostatic potential, HSE06's valence-band top lies 0.49 eV below r²SCAN's, and its conduction-band bottom 0.03 eV above r²SCAN's, whose gap is 2.34 eV with the supercell's settings. Unless it is said below, a deep level stays put while those edges move, so its depth changes by that edge's shift.", "At a charge of 0, it has 4 Si at 2.14 Å, where C had 4 Si at 1.89 Å. At a charge of +1, with one unpaired electron and 37% of the atoms' spin on one Si and two C, it has 4 Si at 2.14 to 2.19 Å, where C had 4 Si at 1.89 Å.", "At a charge of +1 the defect can capture an electron from the conduction-band bottom, which frees 2.27 eV. The atoms then move, by 0.6 amu^½ Å in mass-weighted distance, and give 0.25 eV to phonons, so the emission peaks at 2.01 eV. Of that relaxation, 0.09 eV is the correction for the cell's size, mostly for the ions' polarisation beyond it. The motion and its forces are only those within the cell. By the forces that set off that motion, the phonons' mean energy is 90 meV, and so the Huang–Rhys factor is 2.8. That makes the band 0.36 eV wide at half its height in the cold, and 0.37 eV at 300 K. The two states' parabolas cross 4.0 eV up, which is the classical barrier to capture without light. Any error in HSE06's gap passes into these energies. Stiff modes rule the phonons' mean energy, so the Huang–Rhys factor is a lower bound. In our tests in GaN, this method's emission peaks were 0.15 to 0.9 eV too low.", "These numbers aren't settled, and are only for information. With the Fermi level at the valence-band top, the formation energy came out at 4.83 eV at a charge of +3 and 4.09 eV at +2.", "With the Fermi level at the valence-band top, the formation energy is 5.92 eV at a charge of +4. By these runs that charge is never stable, and in a larger cell the defect may not keep it.", "The remaining notes are on the crystal's structure and ground state.", "Another structure of this formula is level with the crystal within the error of its estimate. The estimate rests on a stored DFT result in VASP's r²SCAN, shifted by a fit to the scale of our DFT code's r²SCAN. Only the shift depends on a structure that a learned potential relaxed."]}, "run_times": {"this_property": ["Our DFT code, r²SCAN single point (10 atoms, 121 k-points): 5 s on 4 vCPUs (AMD EPYC).", "Our DFT code, HSE06 single point with band energies (10 atoms, 121 k-points, bands at 2 k-points): 2.6 min on 16 vCPUs (AMD EPYC).", "Our DFT code, r²SCAN single point with band energies (10 atoms, 200 k-points, bands at 4 k-points): 7 s on 4 vCPUs (AMD EPYC).", "Our DFT code, r²SCAN DFPT Γ-point phonons, permittivity and Born charges with their ground state (10 atoms, 121 k-points, 256-point k-mesh for the density and further k-points of its own for the field's response): 18 s on 16 vCPUs (AMD EPYC).", "pydefect, finite-size charge corrections, 27 runs: 2 to 6 s each on 4 vCPUs (Intel Xeon), summing to 70 s.", "Its runs, timed or not, include those on the perfect crystal, and any on an element, but not those behind its hull of competing phases."]}}